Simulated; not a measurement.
{"formula": "Sr2YTaO6", "space_group": "P2_1/c", "property": "surface energy and band edges", "of": {"face": "(0 1 0)", "termination": "O, with O at 0.17 Å and SrO at 1.15 Å beneath it as cut"}, "method": {"name": "r²SCAN on a slab, with HSE06 for the band edges that are marked so", "program": "dft", "known_error": "In our tests on ten faces, ionisation energies were on average 0.4 eV off in HSE06 and 0.8 in r²SCAN, and up to 1.1 and 1.7 too low (MgO), and seven faces' affinities 0.3 and 0.4 eV off on average, and up to 0.9 and 1.2; the surface energy is untested."}, "notes": ["The band edges are the crystal's own, and leave out the face's states in the gap.", "The cut breaks 12.5 Sr–O (2.64 to 2.80 Å), 4.2 Ta–O (2.00 Å) and 4.2 Y–O (2.24 Å) bonds per nm², for the two new faces together.", "The slab is bare and stoichiometric. A learned potential (PET-OMat) chose its cut and starting positions, from which r²SCAN relaxed it, with its middle held. A reconstruction may have been missed.", "The values leave out spin–orbit coupling.", "The remaining notes are on the crystal's structure and ground state.", "In a wide-gap oxide of Ti, V, Nb, Ta, Mo or W, the gap in r²SCAN is typically 0 to 15% below the measured edge of absorption, by our tests."], "values": {"surface_energy_J_per_m2": 1.29, "ionisation_energy_eV": 6.41, "electron_affinity_eV": 1.99, "ionisation_energy_hse06_eV": 7.15, "electron_affinity_hse06_eV": 1.65, "gap_at_face_eV": 3.82, "filled_surface_states_above_valence_top_eV": 0.61, "tensile_surface_stress_averaged_over_directions_N_per_m": 0.9, "outer_atoms_move_out_from_slab_middle_A": {"O": -0.36}}, "structure": {"cell": {"a": 5.808, "b": 5.883, "c": 10.069, "beta": 125.03}, "sites": [["Sr", "4e", 0.258, 0.0362, 0.7497], ["Y", "2a", 0, 0, 0], ["Ta", "2d", 0.5, 0, 0.5], ["O", "4e", 0.1848, 0.0237, 0.2655], ["O", "4e", 0.2678, 0.6973, 0.041], ["O", "4e", 0.3502, 0.226, 0.0447]], "relaxed_in": "r²SCAN", "starting_structure": "a measured one from the Crystallography Open Database", "slab": {"atoms": 60, "thickness_A": 17.6, "surface_cell": {"a": 5.81, "b": 8.25, "gamma": 90.2}}}, "ground_state": {"method": "r²SCAN", "program": "dft", "energy_above_hull_meV_per_atom": 0, "magnetic_order": "none"}, "run_times": {"this_property": ["The learned potential PET-OMat, first guess at the structure, which DFT may not use (20 atoms): 11 s on 4 vCPUs (AMD EPYC).", "The learned potential PET-OMat, screening and relaxations of candidate slabs, 3 runs (at most 128 atoms): from 98 s (1 face) to 13 min (14 faces) on 16 vCPUs, summing to 16 min.", "r²SCAN single point, 8 runs (cell with vacuum): from 20 s (40 atoms, 9 k-points) to 47 s (60 atoms, 16 k-points) on 16 vCPUs, summing to 4.6 min.", "r²SCAN single point, 5 runs: from 10 s (20 atoms, 60 k-points) to 47 s (40 atoms, 6 k-points, cell with vacuum) on 4 vCPUs, summing to 2.5 min.", "r²SCAN relaxation in a fixed cell (40 atoms, 9 k-points, cell with vacuum, 7 steps): 63 s on 4 vCPUs (Intel Xeon 6975P-C).", "r²SCAN relaxation in a fixed cell, 5 runs (cell with vacuum): from 26 s (40 atoms, 6 k-points, 6 steps) to 66 s (60 atoms, 9 k-points, 9 steps) on 16 vCPUs (AMD EPYC), summing to 3.6 min.", "r²SCAN single point with band energies, 3 runs (60 atoms, cell with vacuum): from 78 s (12 k-points, bands at 22 k-points) to 2.1 min (12 k-points, bands at 29 k-points) on 16 vCPUs (AMD EPYC), summing to 5.3 min.", "r²SCAN single point with band energies, 2 runs (20 atoms, 24 k-points, bands at 1 k-point): 10 s each on 4 vCPUs (AMD EPYC).", "HSE06 single point with band energies (20 atoms, 24 k-points, bands at 4 k-points): 26 s on 16 vCPUs (AMD EPYC).", "HSE06 single point, 3 runs (40 atoms, cell with vacuum): from 11 min (6 k-points) to 12 min (9 k-points) on 16 vCPUs (AMD EPYC), summing to 34 min.", "Together these used 17 vCPU-hours.", "These runs were for 3 cuts of its faces together."]}}